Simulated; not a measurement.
{"series": "Interstitials in the middle of the oxide, in a stack of amorphous Al₂O₃ between TiN(001) electrodes with 5.2 more O per nm², by the element", "what_changes": "the element", "about": "These values are gathered from the members' own records, and the series may have further members that aren't given here. A pair of members is compared in the methods that have both. The methods disagree on it if two put it in opposite orders, each by more than any stated margin, and it's otherwise too close to tell if one is within that margin. Signs are counted likewise. A percentage is null where the mean size is within the margin. Agreement between methods doesn't show that they're right.", "quantities": [{"quantity": "the formation energy at the electrode's Fermi level, with atoms from their elements, in eV", "methods_and_checks": ["Plane-wave PAW DFT, with waves that fade out about a cutoff of 510 eV and end at 561, a shifted 2×2×1 k-mesh and 0.2 eV of Gaussian smearing, extrapolated to none. The meta-GGA r²SCAN relaxed all the atoms, and so did the screened hybrid HSE06 for a defect that was put over 3.5 Å into the oxide. The other values, with the meta-GGA LAK's and the GGA PBEsol's, are single points on r²SCAN's structures. Each functional's last run had a search for lower electronic states, and a free spin unless a note says otherwise. A hybrid gives the oxide the widest gap of these, and is the least suited to the metal. Against 10 measured barriers for electrons, in stacks with stoichiometric interfaces, HSE06 was 1.34 eV off on average (42% of their size), mostly too low. That failed our check, as it did no better between like cases than predicting no change. Against 8 measured barriers for electrons, in stacks with oxidised interfaces, HSE06 was 0.80 eV off on average (25% of their size), mostly too low. That failed our check, as it did no better between like cases than predicting no change. A defect's shift of the barrier had the measured sign in 9 of 9 cases in HSE06, as a median over sites, though 7 of those medians were under 0.1 eV. No formation energy or size of a shift was checked. The cell is neutral, so any charge on the defect comes from the electrodes, whose Fermi level sets it. Every value is for this cell's 8.6 × 10¹³ defects per cm², with no correction to a lone defect. Inside the oxide that density favours smaller charges, lowers a positive defect's levels and raises a negative one's. No value has vibrations or temperature. "], "members": [{"member": "H, 8.4 Å from the electrode's outer plane at interface 1, in the amorphous Al₂O₃", "note": "Its charge state is +1 in HSE06, LAK and r²SCAN. By a continuum model that is good to about a factor of two, with a charge of +1 its periodic copies raise the formation energy by roughly 0.1 eV, against a lone defect's between the same electrodes.", "LAK": -0.08}, {"member": "O, 9.0 Å from the electrode's outer plane at interface 2, in the amorphous Al₂O₃", "note": "Its charge state is −2 in HSE06, LAK and r²SCAN. In HSE06 and r²SCAN the bonding also changed over 5 Å from the defect (9 bonds), which is particular to this model, and the bands' shifts include that dipole. Atoms there moved by up to 0.9 Å, so in another cell the energy could differ by half an eV or more. By a continuum model that is good to about a factor of two, with a charge of −2 its periodic copies raise the formation energy by roughly 0.5 eV, against a lone defect's between the same electrodes.", "HSE06": 0.05, "LAK": -0.1}]}]}